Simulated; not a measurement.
{"formula": "CaAl2S4", "space_group": "Fddd", "property": "phonon spectrum", "method": {"name": "harmonic phonons by finite displacements in r²SCAN", "program": "The DFT code for the forces and phonopy 4.13 for the interpolation, with our own scripts for the force constants and sums", "known_error": "In our tests of r²SCAN on insulators without moments, the highest optical frequency at Γ, without any longitudinal shift, was typically 1.3% from the measured one (91 crystals) and the entropy at 298 K 1.2% (62), with nine in ten within about 6 and 4%, but one soft polar mode was 30% too low."}, "notes": ["The force constants are from frozen waves at 2 distinct wavevectors, on a superlattice that is at least 12 Å across.", "The LO–TO splitting is from Born charges and ε∞ found by perturbation theory with r²SCAN.", "The optical frequencies at Γ are without the shift of the longitudinal modes.", "The sums over the modes are given whether or not the crystal survives to each temperature, and leave out anharmonicity and thermal expansion.", "An instability between the calculated wavevectors could be missed, as could a weak one to a uniform strain.", "The Debye temperature is that of a Debye spectrum with the same mean frequency, and can lie far from the usual one, which rests on the sound waves.", "Wavevectors q are in the reciprocal axes of the conventional cell.", "The remaining notes are on the crystal's structure and ground state.", "The gap in r²SCAN is typically 20 to 30% too narrow, by our tests."], "caution": "Some of these results are doubtful; see the notes after them.", "structure": {"origin_choice": 2, "cell": {"a": 12.084, "b": 20.072, "c": 20.233}, "sites": [["Ca", "8a", 0.125, 0.125, 0.125], ["Ca", "8b", 0.125, 0.125, 0.625], ["Ca", "16g", 0.125, 0.125, 0.3731], ["Al", "32h", 0.0841, 0.3038, 0.2499], ["Al", "32h", 0.1228, 0.2615, 0.7505], ["S", "32h", 0.001, 0.0002, 0.9155], ["S", "32h", 0.0011, 0.2503, 0.6661], ["S", "32h", 0.004, 0.3445, 0.4988], ["S", "32h", 0.0146, 0.079, 0.7509]], "relaxed_in": "r²SCAN", "starting_structure": "a calculated one from the Materials Project"}, "values": {"has_imaginary_modes": false, "highest_frequency_cm-1": 533, "optical_frequencies_at_gamma_cm-1": [68, 85, 86, 87, 87, 93, 93, 94, 98, 100, 101, 101, 101, 103, 105, 105, 106, 106, 107, 107, 108, 110, 112, 114, 118, 118, 121, 126, 128, 131, 132, 132, 134, 135, 136, 136, 138, 142, 143, 143, 144, 144, 145, 148, 149, 150, 151, 151, 153, 156, 157, 161, 162, 164, 165, 166, 166, 167, 168, 169, 174, 175, 176, 176, 178, 178, 183, 185, 186, 188, 188, 190, 192, 193, 193, 194, 203, 204, 204, 207, 210, 212, 214, 215, 218, 219, 224, 225, 225, 226, 226, 229, 230, 231, 231, 235, 239, 245, 246, 253, 253, 292, 292, 326, 327, 327, 333, 336, 337, 338, 348, 357, 357, 358, 361, 365, 366, 368, 368, 371, 371, 375, 375, 382, 382, 416, 416, 418, 418, 424, 424, 427, 430, 434, 435, 439, 439, 440, 443, 445, 446, 446, 447, 458, 458, 465, 465, 465, 468, 478, 479, 484, 486, 487, 489, 490, 492, 500, 504, 508, 508, 510, 514, 529, 529], "highest_longitudinal_frequency_at_gamma_cm-1": 530, "frequencies_at_zone_boundary_cm-1": {"q = (1, 0, 0)": [69, 69, 70, 70, 76, 76, 78, 78, 78, 78, 88, 88, 89, 89, 105, 105, 106, 106, 111, 111, 114, 114, 115, 115, 118, 118, 122, 122, 123, 123, 126, 126, 126, 126, 128, 128, 132, 132, 135, 135, 136, 136, 143, 143, 143, 143, 149, 149, 150, 150, 152, 152, 153, 153, 156, 156, 157, 157, 170, 170, 170, 170, 170, 170, 174, 174, 176, 176, 176, 176, 179, 179, 190, 190, 197, 197, 202, 202, 204, 204, 207, 207, 209, 209, 211, 211, 212, 212, 215, 215, 215, 215, 224, 224, 225, 225, 245, 245, 246, 246, 253, 253, 253, 253, 307, 307, 308, 308, 334, 334, 334, 334, 352, 352, 352, 352, 368, 368, 369, 369, 370, 370, 371, 371, 372, 372, 375, 375, 425, 425, 425, 425, 431, 431, 431, 431, 433, 433, 434, 434, 436, 436, 438, 438, 465, 465, 465, 465, 469, 469, 473, 473, 474, 474, 475, 475, 494, 494, 495, 495, 506, 506, 506, 506, 517, 517, 533, 533]}, "dispersion_cm-1": {"(ζ, 0, 0)": {"ζ = 0": [0, 0, 0, 69, 85, 86, 87, 87, 93, 93, 94, 98, 100, 101, 101, 102, 103, "…", 510, 514, 529, 529, 530], "ζ = 1/2*": [43, 49, 73, 73, 79, 79, 86, 87, 89, 90, 91, 91, 92, 96, 101, "…", 520, 521, 522, 524, 532], "ζ = 1": [69, 69, 70, 70, 77, 77, 78, 78, 78, 78, 88, 88, 89, 89, 105, 105, 106, 106, 111, 111, 114, 114, 115, 115, 118, 118, 122, 122, 123, 123, "…", 494, 494, 495, 495, 506, 506, 506, 506, 517, 517, 533, 533]}, "(0, ζ, 0)": {"ζ = 0": [0, 0, 0, 68, 85, 86, 87, 87, 93, 93, 94, 98, 100, 101, 101, 101, 103, "…", 510, 510, 514, 529, 529], "ζ = 1/2*": [24, 27, 56, 70, 80, 80, 87, 88, 89, 94, 95, 97, 98, 99, 100, "…", 510, 512, 513, 514, 528, 528], "ζ = 1*": [47, 47, 54, 54, 91, 91, 91, 91, 91, 91, 93, 93, 97, 97, 102, 102, 104, 104, 108, 108, 111, 111, 112, 112, 114, 114, 119, 119, 119, 119, 123, 123, "…", 498, 498, 505, 505, 510, 510, 522, 522, 522, 522]}, "(0, 0, ζ)": {"ζ = 0": [0, 0, 0, 68, 85, 86, 87, 87, 93, 93, 94, 98, 100, 101, 101, 101, 103, "…", 508, 510, 514, 529, 529], "ζ = 1/2": [20, 26, 44, 59, 76, 83, 83, 83, 84, 94, 95, 97, 100, 102, 103, 103, "…", 509, 509, 511, 514, 532, 532], "ζ = 1*": [21, 21, 56, 56, 79, 79, 79, 79, 83, 83, 92, 92, 100, 100, 102, 102, 106, 106, 107, 107, 107, 107, 114, 114, 116, 116, 117, 117, 124, 124, "…", 493, 493, 502, 502, 509, 509, 513, 513, 533, 533]}}, "density_of_states": {"bin_width_cm-1": 40, "percent_of_modes": [0, 3, 13, 17, 13, 11, 4, 2, 5, 8, 8, 8, 7, 1]}, "mean_frequency_cm-1": 258, "mean_frequency_by_element_cm-1": {"Ca": 138, "Al": 335, "S": 250}, "debye_temperature_of_the_mean_frequency_K": 495, "widest_gap_cm-1": 34, "branch_groups": [{"branches": 104, "range_cm-1": [0, 259], "kinetic_energy_percent": {"S": 59, "Ca": 23, "Al": 18}}, {"branches": 24, "range_cm-1": [292, 382], "kinetic_energy_percent": {"S": 75, "Al": 24}}, {"branches": 40, "range_cm-1": [416, 533], "kinetic_energy_percent": {"Al": 59, "S": 41}}], "zero_point_energy_meV_per_atom": 48.0, "vibrational_free_energy_meV_per_atom": {"50 K": 48, "100 K": 46, "200 K": 33, "298 K": 11, "600 K": -96, "1000 K": -296}, "vibrational_entropy_J_per_K_mol_atoms": {"50 K": 1.8, "100 K": 7.1, "200 K": 17.4, "298 K": 25.4, "600 K": 41.5, "1000 K": 53.9}, "isochoric_heat_capacity_J_per_K_mol_atoms": {"50 K": 4.4, "100 K": 11.2, "200 K": 18.5, "298 K": 21.4, "600 K": 24.0, "1000 K": 24.6}, "isochoric_specific_heat_at_298_K_J_per_g_K": 0.675, "mean_on_site_force_constant_N_per_m": {"Ca": 50, "Al": 214, "S": 149}, "rms_displacement_along_one_axis_at_298_K_Å": null, "rms_displacement_along_one_axis_at_0_K_Å": null, "rms_displacement_by_axis_at_298_K_Å": null}, "ground_state": {"method": "r²SCAN", "program": "dft", "energy_above_hull_meV_per_atom": 0, "magnetic_order": "none"}, "notes_on_the_results": {"notes": ["No mode is imaginary at the wavevectors that were calculated. Between them the interpolation dips to 11i cm⁻¹ in a few modes, which is probably its own error. Calculated directly at q = (0, 0, 1/2), where it gave 11i, the lowest mode is 20 cm⁻¹.", "The zone's boundary is listed only where a wave doubles the cell. The softest mode there has 56% of its kinetic energy on S, 24% on Al and 20% on Ca. Ca moves furthest.", "The displacements are unsettled and may be far off, and the sums at 50 to 200 K are less sure than the rest, since they rest on the longest waves, which the interpolation makes too soft.", "The dispersion's lines are in the reciprocal axes of the conventional cell, and run from Γ up to the wave that doubles the primitive cell. A point with * is interpolated, which is least sure for the lowest branches, and can make a real mode imaginary. At ζ = 0 the longitudinal modes have their shift for that direction. Here the interpolation may well make the lowest modes too soft. Only the lowest and the highest modes are listed, and … stands for the rest."]}, "run_times": {"this_property": ["r²SCAN single point (56 atoms, 2×2×2 k-mesh): 33 s on 4 vCPUs (AMD EPYC).", "r²SCAN single point, 89 runs: from 12 s (56 atoms, 2×2×2 k-mesh) to 3.4 min (224 atoms, 4 k-points) on 16 vCPUs (AMD EPYC), summing to 73 min.", "r²SCAN DFPT permittivity and Born charges with their ground state (56 atoms, 2×2×2 k-mesh, further k-points of its own for the field's response): 54 s on 16 vCPUs (AMD EPYC).", "phonopy, phonon spectrum and thermal properties from given force constants (56 atoms): 13 s on 4 vCPUs (AMD EPYC).", "phonopy, phonon density of states from given force constants (56 atoms): 4 s on 4 vCPUs (AMD EPYC).", "phonopy, phonon dispersion from given force constants (56 atoms): 3 s on 4 vCPUs (AMD EPYC).", "Together these used 20 vCPU-hours."]}}